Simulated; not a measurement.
{"formula": "Ni2Rh4Sn2B", "space_group": "I4/mmm", "property": "vacancy", "of": {"defect": "Ni vacancy", "charge": 0}, "method": {"name": "r²SCAN supercell, relaxed in a fixed cell", "program": "dft", "known_error": "In 25 pure metals the vacancy's energy was 0.3 eV from the measured one on average and up to 1.1 eV off; no alloy or metallic compound was checked, and of magnetic compounds only two oxides, whose O vacancies were 0.3 and 0.9 eV too high."}, "notes": ["It is in a ferromagnetic supercell of 54 atoms that repeats every 9.5 Å.", "The values leave out spin–orbit coupling."], "caution": "Some of these results are doubtful; see the notes after them.", "values": {"formation_energy_with_its_atom_put_in_its_element_eV": 0.91, "the_same_with_no_atom_moved_eV": 1.03, "element_as": "ferromagnetic fcc Ni (space group Fm-3m)", "change_of_net_moment_muB": -0.2}, "structure": {"cell": {"a": 5.669, "c": 7.611}, "sites": [["Ni", "4e", 0, 0, 0.2592], ["Rh", "8h", 0.2547, 0.2547, 0], ["Sn", "4d", 0, 0.5, 0.25], ["B", "2a", 0, 0, 0]], "relaxed_in": "r²SCAN", "starting_structure": "a calculated one from the Alexandria database"}, "ground_state": {"method": "r²SCAN", "program": "dft", "energy_above_hull_meV_per_atom": 9, "magnetic_order": "ferromagnetic", "kind_of_order_is_decided_in_this_method": false}, "notes_on_the_results": {"notes": ["Relaxing moves the nearest atom, B, by 0.10 Å inwards.", "A learned potential (PET-OMat) gave DFT its first guess, and found no other low minimum by pushing the atoms around this vacancy.", "The crystal lies above a mixture that has elemental Ni, so Ni's chemical potential in it may be above the element's, which would raise the energy by as much.", "The remaining notes are on the crystal's structure and ground state.", "The magnetic order is undecided, since the lowest states are too close to rank with confidence. DFT often gives a metal weak moments that the real one lacks, so this one's may not be real."]}, "run_times": {"this_property": ["The learned potential PET-OMat, relaxations of a supercell with a vacancy (53 atoms, 1 defect position): 22 s on 16 vCPUs (Intel Xeon).", "r²SCAN relaxation in a fixed cell, 2 runs (3×3×3 k-mesh, spin-polarised, 4 steps): 1.8 min (54 atoms) and 4.0 min (53 atoms) on 16 vCPUs (Intel Xeon).", "r²SCAN single point, 3 runs (spin-polarised): from 57 s (9 atoms, 1,152 k-points) to 4.1 min (53 atoms, 192 k-points) on 16 vCPUs, summing to 7.9 min.", "r²SCAN single point (9 atoms, 162 k-points, spin-polarised): 30 s on 4 vCPUs (Intel Xeon).", "Together these used 3.8 vCPU-hours.", "Its runs, timed or not, include those on the perfect crystal, but not any shared ones behind its element's energy."]}}